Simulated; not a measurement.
{"formula": "Sc4RuPd2In", "space_group": "R-3m", "property": "orbital make-up of the electronic states", "method": {"name": "r²SCAN, with Löwdin's projections of the states", "program": "our DFT code", "known_error": "In our tests on 61 crystals, our DFT code and VASP agreed within 0.05 eV on a centre and 1 point on a share nine times in ten, but another choice of orbitals often changes a share by 10 to 60% of itself, and typically moves a centre by 0.1 eV, or by 0.3 for an early metal's d and 0.7 for a metal's p."}, "notes": ["Our DFT code projects the states on free atoms' orbitals, made orthogonal by Löwdin's method, and our own script averages over energy, so counts and shares are approximate.", "A shell's centre is the mean energy of the middle 80% of its filled states, over all its element's atoms, and its marks are the means around their 10% and 90% points. Its count includes its share of the bonds, so a formally empty shell has one too.", "Energies are from the Fermi level, and states are counted down to −12 eV, or −17 for Sc 3d, In 5s and In 5p. A shell may have gaps between its marks, so its centre is a mean and needn't be a level. Weight in a distant band can pull a mark far out, and the centre too.", "Densities of states are of both spins, and are converged to about 5%, except beside narrow peaks and in dips. Those at the Fermi level are averaged over about 0.1 eV, so beside a steep edge they take in its tail.", "The rest of the states lies in shells that aren't named, such as most elements' outer s, or in no orbital, as between the atoms. Most metals' empty p shells aren't projected on, so their neighbours' counts and shares take in part of that weight.", "The d shell of Sc is wide enough to take in part of the neighbours' states, so its weight in the filled states and at the Fermi level can be too high.", "These states are calculated without spin–orbit coupling, which would split In 5p."], "structure": {"cell": {"a": 4.708, "c": 23.222}, "sites": [["Sc", "6c", 0, 0, 0.1152], ["Sc", "6c", 0, 0, 0.3682], ["Ru", "3a", 0, 0, 0], ["Pd", "6c", 0, 0, 0.2488], ["In", "3b", 0, 0, 0.5]], "relaxed_in": "r²SCAN", "starting_structure": "a calculated one from the Alexandria database"}, "values": {"filled_shells": {"Sc 3d": {"electrons_per_atom": 1.8, "centre_eV": -2.13, "lower_mark_eV": -4.1, "upper_mark_eV": -0.4}, "Ru 4d": {"electrons_per_atom": 7.6, "centre_eV": -2.05, "lower_mark_eV": -3.6, "upper_mark_eV": -1.3}, "Pd 4d": {"electrons_per_atom": 9.3, "centre_eV": -3.52, "lower_mark_eV": -4.1, "upper_mark_eV": -2.3}, "In 5s": {"electrons_per_atom": 1.3, "centre_eV": -5.94, "lower_mark_eV": -7.4, "upper_mark_eV": -2.0}, "In 5p": {"electrons_per_atom": 2.7, "centre_eV": -2.3, "lower_mark_eV": -4.5, "upper_mark_eV": -0.4}}, "states_at_the_fermi_level_per_eV_per_atom": 0.6, "mean_states_per_eV_per_atom_in_ranges_from_the_fermi_level": {"−1.5 to 0 eV": 0.55, "−0.3 to 0 eV": 0.58, "0 to 0.3 eV": 0.45, "0 to 1.5 eV": 0.7}, "shares_at_the_fermi_level_percent": {"Sc 3d": 46, "Pd 4d": 15, "In 5p": 14, "Ru 4d": 9, "In 5s": 1, "the rest": 15}, "states_at_the_fermi_level_per_eV_per_atom_of_its_element": {"Sc 3d": 0.55, "Ru 4d": 0.43, "Pd 4d": 0.35, "In 5s": 0.053, "In 5p": 0.66}}, "ground_state": {"method": "r²SCAN", "program": "our DFT code", "energy_above_hull_meV_per_atom": 63, "magnetic_order": "none"}, "notes_on_the_results": {"notes": ["Within 1.5 eV of the Fermi level the density of states, per eV and atom and averaged over about 0.1 eV, is highest (1.10) at +0.95 eV. It stays above half of that from +0.38 to +1.13 eV. Within 1.5 eV of the Fermi level it is lowest (0.33) at +1.25 eV."]}, "run_times": {"this_property": ["Our DFT code, r²SCAN single point with density of states (8 atoms, 9×9×9 k-mesh, 16×16×16 k-mesh for the density of states): 27 s on 16 vCPUs (AMD EPYC)."]}}